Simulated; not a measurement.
{"title": "On LiF(100), one Li atom takes 1 OiPr in exchange for the surface's halide", "sort": "ligand exchange", "process": "A model of a step in thermal atomic layer etching. Materials and reagents are varied systematically, so this pair needn't be a known or workable etch.", "surface": "LiF(100). The reacting atom is one of the top Li atoms, chosen for its low coordination. It starts with 5 F as neighbours, of which no F is terminal.", "notation": "Each energy is that of its equation's right side less the left, so it's negative where energy is released. What isn't in square brackets is a gas. OiPr is isopropoxide.", "series": [{"series": "On fluorides and fluorinated surfaces, a metal atom takes 1 OiPr in exchange for the surface's halide", "what_changes": "the surface", "here": "LiF(100)"}, {"series": "On LiF(100), one Li atom takes 1 of an anionic ligand in exchange for the surface's halide", "what_changes": "the ligand", "here": "OiPr"}, {"series": "On fluorides and fluorinated surfaces, a metal atom takes as many OiPr as its valence", "what_changes": "the surface", "here": "LiF(100)"}], "method": {"slab": "The slab was cut from the crystal, at r²SCAN+rVV10's lattice, as a stoichiometric and nonpolar one whose ending the learned potential PET-MAD chose. Both its sides were relaxed in r²SCAN+rVV10 before its lowest atoms were held. For this record DFT relaxed all but the 60 held atoms of the slab's 150 (Li₇₅F₇₅), in a periodic cell of 11.58 by 11.58 Å at 118° (1.18 nm²) that is 27.5 Å high.", "dft": "Plane-wave PAW DFT in our DFT code, with a cutoff of 570 eV (around which the plane waves fade out), the Γ point alone, Gaussian smearing of 0.02 eV and a dipole correction. Each gas is one molecule in a box, at the same cutoff. Structures were converged on r²SCAN+rVV10's own forces, to 0.03 eV/Å unless a doubt says otherwise, by our optimiser, in which a learned potential only chooses the next point. Each energy is then a single point with a search for lower electronic states, magnetic ones included. The values in HSE06-D3(BJ), rev-vdW-DF2, RPBE and ωB97M-V are such single points on r²SCAN+rVV10's structures, and not those methods' own minima or saddles. RPBE has no dispersion term, so can put a state that dispersion binds, as it does a large adsorbed molecule, far too high.", "search": "Each changed surface was searched with the potential PET-MAD-S 1.6, learned from r²SCAN without spin, with D3(BJ) added, in 144 to 480 relaxations from random starts, short hot dynamics, ligands placed anew and hops of anions. Only forms in which every ligand is whole and bonded to the reacting atom, and no other metal atom has moved by over 1.6 Å, were counted. Those counts include a deeper search, from new starts and with more moves of anions, for the surface without its Li atom and 1 F. The vacancy was also searched without the limit on moves, which gained 0.1 eV at most. Molecules' shapes and spins were searched with the learned potential OrbMol-v2. DFT relaxed the lowest one or few of each, and its own lowest is given. A lower form may exist.", "crystal": "The bulk crystal is LiF in the space group Fm-3m, relaxed in r²SCAN+rVV10, with a 9×9×9 mesh of k-points."}, "known_errors": ["This sort missed our check against the temperatures at which chlorosilanes and TiCl₄ begin to etch fluoride powders, which tests only an order. Over 17 cases, the energy of an atom's whole removal from one flat face in r²SCAN+rVV10 put 28 of 38 like pairs (74%) in the measured order, where the mark was 75% and chance gives 50%. Those cases rest on seven slabs, and no other ligand or sort of surface was tested.", "A search with twice the effort and another seed led DFT to a form of one of the changed surfaces over 0.1 eV lower in 11 of 46 repeated cases (by up to 1.33 eV). Those repeats were made without any deeper search. On halides, slabs with 1.5 to 2.1 times the atoms changed 12 cases' energies by 0.076 eV on average (2.1% of their mean size), and by at most 0.22. VASP, on the same structures and where it found the same total moments, changed 26 cases' energies by 0.035 eV on average (1.3% of their mean size), and by at most 0.18. A finer k-mesh changed 24 cases' energies by 0.007 eV on average (0.2% of their mean size), and by at most 0.08.", "With two or more ligands on the atom, one search alone can miss a far lower form. ", "Molecules and crystals passed our check of the changes between like cases, against measured or tabulated enthalpies, which include the vibrations that these energies lack. r²SCAN+rVV10's mean errors, with their shares of the enthalpies' mean size, were 0.17 eV (5%) for 19 sublimations of halides, 0.10 eV (9%) for 13 gaseous dimers and adducts, 0.31 eV (33%) for 9 gas reactions that each exchange two to four F for Cl (half of it from InF₃ alone) and 0.33 eV (35%) for 4 reactions that form gaseous acetylacetonates. In the first two groups its values mostly lie above the enthalpies. On r²SCAN+rVV10's structures the four shares were 4, 8, 50 and 52% in HSE06-D3(BJ); 11, 10, 39 and 46% in rev-vdW-DF2; 43, 42, 41 and 53% in RPBE; 4, 5, 35 and 24% in ωB97M-V.", "Energies are electronic ones, extrapolated to no smearing, with no zero-point, thermal or entropy terms and no spin–orbit coupling. They hold for this slab and coverage, and the slab's size wasn't varied for this case.", "These are differences between minima. No barrier was calculated, nor any decomposition of the ligands, and each gas is the one written molecule, though some would condense or form larger ones."], "values": [{"quantity": "energy to take up the last ligand from its acid", "definition": "[the starting surface] + iPrOH → [the surface with 1 OiPr on its Li atom and 1 F fewer] + HF", "eV": {"r²SCAN+rVV10": 1.01, "HSE06-D3(BJ)": 0.8, "rev-vdW-DF2": 1.03, "RPBE": 1.5, "ωB97M-V": 0.98}, "agreement": "The 4 methods with dispersion agree on the sign, and span 0.23 eV, or 23% of r²SCAN+rVV10's value. RPBE, without dispersion, has the same sign as r²SCAN+rVV10."}, {"quantity": "energy for the atom to leave with its ligands", "definition": "[the surface with 1 OiPr on its Li atom and 1 F fewer] → [the surface without its Li atom and 1 F] + Li(OiPr)", "eV": {"r²SCAN+rVV10": 3.88, "HSE06-D3(BJ)": 4.11, "rev-vdW-DF2": 3.44, "RPBE": 2.47, "ωB97M-V": 3.81}, "agreement": "The 4 methods with dispersion agree on the sign, and span 0.67 eV, or 17% of r²SCAN+rVV10's value. RPBE, without dispersion, has the same sign as r²SCAN+rVV10."}, {"quantity": "energy for the atom to leave as its plain halide", "definition": "[the starting surface] → [the surface without its Li atom and 1 F] + LiF", "eV": {"r²SCAN+rVV10": 4.18, "HSE06-D3(BJ)": 4.22, "rev-vdW-DF2": 3.79, "RPBE": 3.25, "ωB97M-V": 4.07}, "agreement": "The 4 methods with dispersion agree on the sign, and span 0.43 eV, or 10% of r²SCAN+rVV10's value. RPBE, without dispersion, has the same sign as r²SCAN+rVV10."}, {"quantity": "energy of the whole removal from this site", "definition": "[the starting surface] + iPrOH → [the surface without its Li atom and 1 F] + Li(OiPr) + HF", "eV": {"r²SCAN+rVV10": 4.89, "HSE06-D3(BJ)": 4.91, "rev-vdW-DF2": 4.48, "RPBE": 3.97, "ωB97M-V": 4.79}, "agreement": "The 4 methods with dispersion agree on the sign, and span 0.43 eV, or 9% of r²SCAN+rVV10's value. RPBE, without dispersion, has the same sign as r²SCAN+rVV10."}, {"quantity": "energy of the whole removal from the bulk crystal", "definition": "[one Li atom's share of the bulk crystal] + iPrOH → Li(OiPr) + HF", "eV": {"r²SCAN+rVV10": 3.73, "HSE06-D3(BJ)": 3.81, "rev-vdW-DF2": 3.42, "RPBE": 3.05, "ωB97M-V": 3.65}, "agreement": "The 4 methods with dispersion agree on the sign, and span 0.39 eV, or 10% of r²SCAN+rVV10's value. RPBE, without dispersion, has the same sign as r²SCAN+rVV10."}], "states": {"about": "All of these are r²SCAN+rVV10's, unless a key names another method. An atom's number is its place in the cell, and a bonded neighbour is any atom within about 1.3 times the sum of the covalent radii. A slab's gap and edges are those of the whole thin slab at its k-points, surface states and underside included, so they aren't the material's own. Where a molecule has no bound empty level, its LUMO is a state of its box. The dipole is the whole cell's, and is positive where its positive end is on top. Numbers differ from state to state. Positions are those of the reacting atom, its ligands and their bonded neighbours, or of the atoms around a vacancy, with the vacuum along +z.", "each": [{"state": "the starting surface", "formula": "Li₇₅F₇₅", "bonded_neighbours_Å": {"Li52": "F110 1.95, F129 1.99, F124 1.99, F122 1.99, F123 1.99"}, "bonds_that_tie_it_to_the_surface_Å": {"Li52": [1.95, 1.99, 1.99, 1.99, 1.99]}, "bader_charges_e": {"Li52": 0.92}, "gap_eV": {"r²SCAN+rVV10": 7.77, "HSE06-D3(BJ)": 8.75}, "band_edges_from_the_vacuum_eV": {"r²SCAN+rVV10": {"highest_filled": -8.18, "lowest_empty": -0.41}, "HSE06-D3(BJ)": {"highest_filled": -9.27, "lowest_empty": -0.53}}, "dipole_e_Å": -0.02, "positions_Å": "Li52 5.80 5.79 13.93; F110 5.79 5.79 11.98; F122 6.81 7.50 13.99; F123 4.77 4.09 13.99; F124 7.50 4.77 13.99; F129 4.09 6.81 13.99"}, {"state": "the surface with 1 OiPr on its Li atom and 1 F fewer", "formula": "Li₇₅C₃H₇OF₇₄", "other_starts_relaxed_by_dft_lie_higher_by_eV": [0.0], "bonded_neighbours_Å": {"Li52": "F110 1.94, F122 1.99, F123 2.01, F128 2.01, O150 2.04, H154 2.05, C151 2.48"}, "bonds_that_tie_it_to_the_surface_Å": {"Li52": [1.94, 1.99, 2.01, 2.01]}, "ligands'_bonds_to_metal_atoms_Å": ["OiPr: O150–Li50 2.48, O150–Li52 2.04, O150–Li58 2.04, O150–Li74 2.04, O150–Li75 2.04, C151–Li52 2.48"], "rise_from_its_starting_place_Å": 0.0, "bader_charges_e": {"Li52": 0.91, "O150": -1.36, "sum over the ligands": -0.89}, "gap_eV": {"r²SCAN+rVV10": 5.56, "HSE06-D3(BJ)": 6.23}, "band_edges_from_the_vacuum_eV": {"r²SCAN+rVV10": {"highest_filled": -5.95, "lowest_empty": -0.38}, "HSE06-D3(BJ)": {"highest_filled": -6.77, "lowest_empty": -0.54}}, "dipole_e_Å": 0.03, "positions_Å": "Li50 6.81 7.49 11.93; Li52 5.79 5.79 13.93; Li58 5.12 8.53 13.94; Li74 8.53 6.49 13.94; Li75 7.84 9.20 13.98; F110 5.80 5.81 11.99; F122 4.77 4.08 13.99; F123 7.50 4.73 13.97; F128 4.05 6.80 13.97; O150 6.81 7.49 14.42; C151 6.63 7.19 15.79; C152 7.96 6.98 16.51; C153 5.82 8.27 16.51; H154 6.06 6.24 15.91; H155 8.57 7.88 16.45; H156 7.80 6.74 17.56; H157 8.53 6.15 16.08; H158 4.82 8.38 16.09; H159 5.69 8.01 17.57; H160 6.34 9.23 16.45"}, {"state": "iPrOH", "formula": "C₃H₈O", "bonded_neighbours_Å": {"H1": "O2 0.96"}, "bader_charges_e": {"H1": 0.55, "O2": -1.11}}, {"state": "HF", "formula": "HF", "bonded_neighbours_Å": {"H1": "F2 0.92"}, "bader_charges_e": {"H1": 0.72, "F2": -0.72}}, {"state": "the surface without its Li atom and 1 F", "formula": "Li₇₄F₇₄", "other_starts_relaxed_by_dft_lie_higher_by_eV": [0.29, 0.37], "bonded_neighbours_Å": {"F109": "Li59 1.89, Li22 1.92, Li50 1.93, Li53 1.93, Li51 1.97", "F123": "Li46 1.85, Li73 1.90, Li52 1.90, Li51 1.93", "F121": "Li57 1.85, Li74 1.89, Li73 1.93, Li50 1.95", "F122": "Li61 1.85, Li55 1.89, Li52 1.93, Li53 1.96", "Li59": "F92 1.85, F109 1.89, F112 1.97, F111 1.97, F113 2.01", "Li57": "F130 1.83, F121 1.85, F111 1.93, F126 1.95", "Li61": "F129 1.83, F122 1.85, F112 1.93, F127 1.94", "Li60": "F132 1.81, F127 1.90, F126 1.90, F113 1.91"}, "gap_eV": {"r²SCAN+rVV10": 7.39, "HSE06-D3(BJ)": 8.46}, "dipole_e_Å": -0.04, "positions_Å": "Li57 5.30 8.70 13.92; Li59 4.14 6.78 11.80; Li60 2.19 7.95 13.91; Li61 3.00 4.86 13.92; F109 5.76 5.81 11.91; F121 6.83 7.66 14.01; F122 4.63 3.99 14.01; F123 7.63 4.69 14.00"}, {"state": "Li(OiPr)", "formula": "LiC₃H₇O", "bonded_neighbours_Å": {"Li1": "O2 1.59"}, "bader_charges_e": {"Li1": 0.92, "O2": -1.44}, "homo_lumo_gap_eV": {"r²SCAN+rVV10": 3.79, "HSE06-D3(BJ)": 4.15}, "positions_Å": "Li1 9.63 10.69 9.34; O2 8.68 9.47 8.98; C3 7.89 8.41 8.62; C4 8.73 7.16 8.35; C5 7.03 8.75 7.40; H6 7.19 8.15 9.45; H7 9.41 7.36 7.51; H8 9.33 6.92 9.22; H9 8.11 6.30 8.10; H10 6.42 9.64 7.61; H11 6.36 7.93 7.13; H12 7.68 8.98 6.55"}, {"state": "LiF", "formula": "LiF", "bonded_neighbours_Å": {"Li1": "F2 1.57"}, "bader_charges_e": {"Li1": 0.93, "F2": -0.93}}]}, "run_times": ["r²SCAN+rVV10 relaxation in our DFT code, with the learned potential PET-MAD choosing the steps, 9 runs (148 to 160 atoms): 31 to 280 s each on 16 vCPUs (AMD EPYC, Intel Xeon).", "r²SCAN+rVV10 single point in our DFT code, with a search for lower electronic states, 9 runs (148 to 160 atoms): 37 to 104 s each on 16 vCPUs (AMD EPYC, AMD EPYC 9755, Intel Xeon).", "search for low forms with the learned potential PET-MAD and D3(BJ), 5 runs (148 to 160 atoms): 1,605 to 4,570 s each on 16 vCPUs (AMD EPYC).", "search for low forms with the learned potential PET-MAD and D3(BJ) (150 atoms): 2,398 s on 32 vCPUs (AMD EPYC).", "rev-vdW-DF2 single point in our DFT code, with a search for lower electronic states, 4 runs (148 to 160 atoms): 28 to 84 s each on 16 vCPUs (AMD EPYC, AMD EPYC 9755).", "RPBE single point in our DFT code, with a search for lower electronic states, 4 runs (148 to 160 atoms): 17 to 49 s each on 16 vCPUs (AMD EPYC, Intel Xeon).", "HSE06-D3(BJ) single point in our DFT code, with a search for lower electronic states, 3 runs (148 to 150 atoms): 11 to 21 s each on one H200.", "ωB97M-V single point in our DFT code, with a search for lower electronic states, 3 runs (148 to 150 atoms): 18 to 25 s each on one H200.", "HSE06-D3(BJ) single point in our DFT code, with a search for lower electronic states (160 atoms): 14 s on one H100.", "ωB97M-V single point in our DFT code, with a search for lower electronic states (160 atoms): 24 s on one H100.", "search for a molecule's low forms with the learned potential OrbMol-v2, 4 runs (2 to 12 atoms): 13 to 37 s each on 8 vCPUs (AMD EPYC).", "r²SCAN+rVV10 relaxation of a molecule in our DFT code, with the learned potential OrbMol-v2 choosing the steps, 4 runs (2 to 12 atoms): 12 to 23 s each on 16 vCPUs (AMD EPYC).", "r²SCAN+rVV10 single point of a molecule in our DFT code, with a search for lower electronic states, 4 runs (2 to 12 atoms): 32 to 62 s each on 8 vCPUs (AMD EPYC, Intel Xeon).", "rev-vdW-DF2 single point of a molecule in our DFT code, with a search for lower electronic states, 4 runs (2 to 12 atoms): 18 to 87 s each on 8 vCPUs (AMD EPYC, Intel Xeon).", "RPBE single point of a molecule in our DFT code, with a search for lower electronic states, 4 runs (2 to 12 atoms): 9 to 46 s each on 8 vCPUs (AMD EPYC, Intel Xeon).", "HSE06-D3(BJ) single point of a molecule in our DFT code, with a search for lower electronic states, 4 runs (2 to 12 atoms): 18 to 106 s each on 8 vCPUs (AMD EPYC, Intel Xeon).", "a run of our DFT code that needed more memory, 2 runs (12 atoms): 41 to 85 s each on 8 vCPUs (AMD EPYC, AMD EPYC 9755).", "ωB97M-V single point of a molecule in our DFT code, with a search for lower electronic states (12 atoms): 16 s on one H200.", "ωB97M-V single point of a molecule in our DFT code, with a search for lower electronic states, 2 runs (2 atoms): 49 to 66 s each on 8 vCPUs (AMD EPYC).", "ωB97M-V single point of a molecule in our DFT code, with a search for lower electronic states (12 atoms): 15 s on one H100.", "r²SCAN+rVV10 single point of the bulk crystal in our DFT code, with a search for lower electronic states (2 atoms): 3 s on 16 vCPUs (AMD EPYC).", "rev-vdW-DF2 single point of the bulk crystal in our DFT code, with a search for lower electronic states (2 atoms): 4 s on 16 vCPUs (AMD EPYC).", "RPBE single point of the bulk crystal in our DFT code, with a search for lower electronic states (2 atoms): 3 s on 16 vCPUs (AMD EPYC).", "HSE06-D3(BJ) single point of the bulk crystal in our DFT code, with a search for lower electronic states (2 atoms): 16 s on 16 vCPUs (AMD EPYC).", "ωB97M-V single point of the bulk crystal in our DFT code, with a search for lower electronic states (2 atoms): 17 s on one H200."]}